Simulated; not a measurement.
{"material": "amorphous As₂₇Ge₁₅Se₄₃Te₁₅", "family": "infrared chalcogenide glasses", "design": {"base": "Se", "second": "Ge", "second_percent": 15, "third": "As", "third_percent": 27, "fourth": "Te", "fourth_percent": 15}, "nominal_atomic_percent": {"As": 27.0, "Ge": 15.0, "Se": 43.0, "Te": 15.0}, "method": "One cell of this glass, which learned potentials quenched from the melt and DFT then relaxed. One cell's values scatter about the glass's. The melts were cooled under a load, which was chosen to bring six trial glasses near their measured densities. So fast a quench leaves more disorder than a real glass has, and the composition may really crystallise or unmix. VASP then calculated the cells in r²SCAN+rVV10 at one k-point, without spin. A cell counts as relaxed if no force is over 0.15 eV/Å. A learned potential proposes how the ions follow a strain or a field, and directions in which it slides are pinned. That can leave one cell's modulus a fifth too high. The moduli are Voigt's averages, an upper bound. Neighbours are counted within 0.4 Å of the sum of their covalent radii but not across four-membered rings, and their means are over the atoms. The mean bond length averages each kind of bond's median. The formation energy is from the elements' crystals and molecules, whose runs had their own cutoff and k-meshes, with no correction. The electrons' responses are plain r²SCAN's. The spectrum is of independent electrons on a finer mesh, with the empty bands raised by HSE06's shift. Tauc's line is fitted where α is 100,000 to 400,000 per cm. The index is at 1550 nm, from that spectrum alone. The index leaves out the defects' absorption, below the Tauc gap or under 0.25 eV in r²SCAN. A nearly gapless cell's index can be a fifth from the others'.", "check_against_measurements": {"summary": "Against measurements on chalcogenide films and glasses, this method's mean error, and its root-mean-square error in a change, were: density 3% low and 4% (32 cases, and 1 with no value); Young's modulus 14% low and 20% (32 cases); index 7% high and 11% (18 cases); dielectric constant κ 4% high and 24% (8 cases, and 2 with no value); Tauc gap 22% low and 29% (27 cases). Over amorphous materials of all sorts, they were 1% high and 2% for 50 bond lengths, and 1% high and 13% for 53 coordination numbers. Between like materials the Tauc gap did no better than predicting no change. There were too few cases to judge dielectric constant κ. No formation energy or thermal conductivity was compared.", "properties": {"density": {"bar": "met", "least_change_taken_as_resolved": "10%"}, "Young's modulus": {"bar": "missed, with an error in a change of 20%, against a bar of 13% and 44% for predicting no change", "least_change_taken_as_resolved": "22%"}, "refractive index": {"bar": "missed, with an error in a change of 11%, against a bar of 3.5% and 22% for predicting no change", "least_change_taken_as_resolved": "13%"}, "mean bond length": {"bar": "missed, with an error in a change of 2.7% among films, against a bar of 2% and 22% for predicting no change", "least_change_taken_as_resolved": "4%"}, "mean coordination number": {"bar": "missed, with an error in a change of 13% (15% among films), against a bar of 10% and 69% for predicting no change", "least_change_taken_as_resolved": "17%"}}, "failed": {"Tauc gap, between like materials": "an error in a change of 29%, against a bar of 9% and 24% for predicting no change"}}, "atoms_in_the_cell": {"As": 28, "Ge": 15, "Se": 44, "Te": 15}, "density_g_per_cm3": 4.556, "youngs_modulus_gpa": 18.236, "mean_coordination": 2.549, "mean_bond_length_angstrom": 2.458, "formation_energy_ev_per_atom": -0.065, "static_dielectric_constant": 9.708, "refractive_index": 2.864, "tauc_gap_ev": 1.265, "bulk_modulus_gpa": 13.484, "shear_modulus_gpa": 7.154, "electronic_dielectric_constant": 7.767, "hse06_gap_between_levels_at_gamma_ev": 1.588, "failures": [], "structure_from_the_learned_potential": {"cubic_cell_side_angstrom": 14.567, "positions_angstrom": {"As": [[11.632, 4.677, 1.602], [11.06, 2.503, 9.558], [2.854, 1.14, 4.145], [11.979, 11.891, 4.172], [7.737, 9.636, 3.88], [6.962, 12.708, 5.684], [4.329, 12.763, 3.208], [14.064, 7.765, 10.448], [10.73, 9.998, 9.386], [1.968, 13.537, 3.476], [9.586, 12.446, 12.564], [4.092, 13.337, 14.121], [10.947, 7.911, 3.612], [13.005, 0.639, 12.584], [6.593, 14.147, 11.37], [1.723, 9.015, 7.17], [2.995, 6.226, 14.234], [7.44, 10.29, 10.638], [1.745, 8.657, 11.04], [9.643, 3.73, 2.81], [2.411, 1.876, 1.4], [12.112, 0.765, 5.855], [10.333, 5.035, 4.84], [8.657, 9.562, 6.259], [0.63, 3.483, 2.157], [9.178, 8.538, 10.611], [13.466, 2.498, 9.449], [4.629, 12.779, 10.506]], "Ge": [[8.431, 1.97, 5.907], [13.578, 0.09, 8.978], [5.755, 7.442, 12.685], [5.672, 4.336, 5.703], [5.934, 1.708, 8.467], [0.041, 7.86, 14.091], [13.49, 6.273, 5.917], [13.112, 8.671, 2.884], [2.529, 0.678, 8.734], [4.467, 7.181, 5.278], [3.941, 10.779, 4.688], [8.361, 5.182, 14.526], [11.02, 9.025, 5.797], [0.426, 3.203, 7.293], [5.032, 3.815, 13.797]], "Se": [[11.607, 14.014, 7.822], [8.923, 11.859, 6.792], [6.511, 2.452, 4.539], [6.35, 14.243, 13.72], [5.501, 8.887, 10.82], [7.909, 7.381, 13.68], [5.706, 4.031, 8.043], [1.356, 6.908, 1.246], [12.625, 10.706, 6.183], [0.803, 2.278, 4.301], [7.518, 11.974, 3.482], [5.567, 10.886, 6.444], [0.148, 7.586, 4.317], [11.536, 13.396, 1.066], [7.295, 3.102, 13.979], [9.438, 3.913, 6.754], [4.192, 8.293, 14.24], [13.378, 13.837, 4.468], [13.648, 10.992, 2.65], [4.452, 5.033, 1.184], [8.044, 0.786, 7.941], [4.452, 0.178, 7.427], [0.794, 14.204, 7.474], [14.214, 2.515, 11.712], [8.211, 5.587, 2.276], [4.447, 11.562, 1.152], [10.623, 4.702, 13.976], [3.534, 5.003, 4.89], [6.751, 6.456, 5.424], [2.682, 14.14, 10.835], [0.574, 5.659, 7.475], [7.877, 10.747, 12.953], [3.973, 8.126, 7.401], [5.779, 1.802, 10.814], [12.564, 7.962, 0.659], [14.135, 6.3, 12.351], [10.033, 12.164, 10.212], [2.288, 3.007, 8.911], [13.647, 13.479, 11.017], [1.82, 10.966, 5.721], [12.63, 4.302, 4.859], [11.709, 7.229, 7.21], [4.079, 8.681, 3.492], [4.154, 11.553, 12.49]], "Te": [[8.459, 4.927, 10.47], [11.671, 11.449, 13.864], [12.956, 2.395, 1.288], [9.873, 0.556, 0.339], [0.953, 10.079, 13.126], [3.041, 2.199, 13.389], [4.927, 5.256, 11.596], [9.919, 0.474, 4.423], [10.498, 1.216, 11.931], [8.201, 7.031, 8.712], [1.872, 10.58, 9.282], [1.077, 14.214, 1.074], [12.738, 9.951, 11.104], [9.736, 9.659, 2.179], [11.203, 4.952, 10.378]]}}, "structure_relaxed_by_dft": {"cubic_cell_side_angstrom": 14.621, "positions_angstrom": {"As": [[11.782, 4.676, 1.659], [11.224, 2.723, 9.352], [2.891, 0.996, 4.126], [12.033, 11.914, 4.115], [7.77, 9.439, 3.911], [7.005, 12.628, 5.68], [4.236, 12.775, 3.446], [14.199, 7.817, 10.498], [10.829, 9.841, 9.361], [1.906, 13.596, 3.575], [9.648, 12.541, 12.21], [3.874, 13.334, 14.563], [11.098, 7.829, 3.648], [12.831, 0.597, 12.467], [6.773, 14.246, 11.555], [1.652, 9.094, 7.291], [3.072, 6.274, 14.281], [7.452, 10.342, 10.328], [1.788, 8.759, 11.153], [9.738, 3.783, 2.835], [2.53, 1.787, 1.282], [12.206, 0.835, 5.685], [10.443, 5.058, 4.871], [8.697, 9.497, 6.305], [0.639, 3.295, 2.105], [9.163, 8.578, 10.676], [13.654, 2.573, 9.509], [4.658, 12.977, 10.831]], "Ge": [[8.477, 1.955, 5.939], [13.718, 0.171, 8.946], [5.827, 7.61, 12.721], [5.698, 4.298, 5.776], [6.073, 1.688, 8.59], [0.066, 7.867, 14.191], [13.595, 6.287, 5.957], [13.231, 8.697, 2.94], [2.638, 0.714, 8.746], [4.436, 7.158, 5.38], [3.967, 10.771, 4.892], [8.498, 5.438, 0.024], [11.063, 8.964, 5.821], [0.494, 3.261, 7.329], [5.183, 3.943, 13.846]], "Se": [[11.76, 14.201, 7.709], [9.069, 11.838, 6.589], [6.535, 2.411, 4.598], [6.709, 14.57, 13.962], [5.489, 9.064, 10.849], [7.905, 7.64, 13.904], [5.888, 4.005, 8.118], [1.416, 6.903, 1.262], [12.607, 10.739, 6.147], [0.823, 2.256, 4.324], [7.303, 11.739, 3.465], [5.602, 10.882, 6.643], [0.211, 7.572, 4.341], [9.912, 12.696, 1.013], [7.501, 3.384, 13.957], [9.387, 3.979, 6.728], [4.161, 8.402, 14.218], [13.449, 13.872, 4.372], [13.736, 11.005, 2.624], [4.573, 5.131, 1.19], [8.152, 0.747, 7.971], [4.621, 0.095, 7.594], [0.91, 14.275, 7.49], [14.177, 2.468, 11.839], [8.289, 5.669, 2.366], [4.089, 11.471, 1.42], [10.754, 4.856, 14.084], [3.547, 4.956, 4.97], [6.726, 6.448, 5.564], [2.74, 14.389, 10.934], [0.674, 5.705, 7.484], [7.58, 11.271, 12.537], [3.899, 8.141, 7.486], [5.996, 1.864, 10.947], [12.655, 7.987, 0.72], [14.297, 6.343, 12.397], [10.146, 12.095, 9.916], [2.423, 3.05, 8.859], [13.692, 13.555, 10.96], [1.805, 11.008, 5.807], [12.729, 4.272, 4.975], [11.851, 7.255, 7.29], [4.077, 8.71, 3.624], [3.935, 11.748, 12.751]], "Te": [[8.578, 5.01, 10.711], [11.35, 11.35, 13.784], [12.928, 2.294, 1.372], [9.131, 0.334, 0.197], [0.869, 10.146, 13.215], [3.235, 2.258, 13.38], [5.038, 5.403, 11.642], [9.922, 0.404, 4.449], [10.522, 1.235, 11.375], [8.218, 7.001, 8.827], [1.907, 10.691, 9.37], [1.341, 14.215, 0.49], [12.786, 9.965, 11.152], [9.815, 9.587, 2.266], [11.327, 5.038, 10.544]]}}, "run_times": ["melt and quench on a learned NEP in LAMMPS, and an anneal on PET-MAD-S 1.6, 6 runs (98 to 102 atoms): 1,166 to 1,223 s each on 4 vCPUs (AMD EPYC).", "r²SCAN+rVV10 relaxation in VASP, 6 runs (98 to 102 atoms): 534 to 2,353 s each on 16 vCPUs (AMD EPYC, Intel Xeon).", "r²SCAN response to a field in VASP, 4 runs (98 to 102 atoms): 2,506 to 2,925 s each on 16 vCPUs (AMD EPYC).", "r²SCAN+rVV10 elastic constants in VASP, 6 runs (98 to 102 atoms): 646 to 1,328 s each on 16 vCPUs (AMD EPYC, Intel Xeon).", "HSE06 levels in VASP, 4 runs (98 to 102 atoms): 155 to 340 s each on 16 vCPUs (AMD EPYC, Intel Xeon).", "r²SCAN optical spectrum in VASP, 4 runs (98 to 102 atoms): 458 to 662 s each on 16 vCPUs (AMD EPYC).", "r²SCAN+rVV10 force constants in VASP, 3 runs (98 to 102 atoms): 566 to 833 s each on 16 vCPUs (AMD EPYC, Intel Xeon)."]}